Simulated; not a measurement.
{"formula": "BaMnSb2", "space_group": "I4/mmm", "property": "surface energy and work function", "of": {"face": "(0 0 1)", "termination": "half a plane of Sb, with Ba at 2.77 Å beneath it as cut"}, "method": {"name": "r²SCAN+rVV10 on a slab", "program": "dft", "known_error": "In our r²SCAN tests on four faces of Fe and Ni, work functions were 0.25 to 1.0 eV too low, and Fe's mean surface energy matched measurement; other magnets' are untested."}, "notes": ["The slab was started in the crystal's magnetic order, and no other was tried at the face.", "The surface stress is rough: in our test on one face of a metal, it went from 0.8 to 1.9 N/m with the mesh and the thickness.", "The moments are sizes, for each element's outermost atoms, however deep those lie. Each is within a sphere whose radius is about 0.4 of its atom's shortest bond, so a change in that bond at the face changes the value by that alone.", "The cut leaves half of one plane on each side, and a face that ends in a whole plane can have very different values.", "The cut breaks 20.2 Ba–Sb (3.56 Å) and 10.1 Sb–Sb (3.15 Å) bonds per nm², for the two new faces together.", "The slab is bare and stoichiometric. A learned potential (PET-OMat) chose its cut and starting positions, from which r²SCAN+rVV10 relaxed it, with its middle held. A reconstruction may have been missed, and no other thickness was tried.", "The values leave out spin–orbit coupling.", "The remaining notes are on the crystal's structure and ground state.", "A real form can lie above another if it is made at high pressure or temperature. DFT can also misrank two forms, as r²SCAN puts rutile above anatase, and hcp Co above bcc.", "r²SCAN+rVV10 can give a metal moments that are too large, or that the real one lacks, and can choose the wrong order."], "caution": "The crystal's structure or ground state is in some doubt; see the notes after the results.", "values": {"surface_energy_J_per_m2": 0.95, "work_function_eV": 4.69, "tensile_surface_stress_averaged_over_directions_N_per_m": 0.1, "outer_atoms_move_out_from_slab_middle_A": {"Sb": {"least": -0.2, "greatest": -0.05}}, "moment_within_spheres_of_topmost_atoms_μB": {"Mn": 4.14}, "their_moment_within_spheres_in_the_crystal_μB": {"Mn": 4.16}}, "structure": {"cell": {"a": 4.45, "c": 24.532}, "sites": [["Ba", "4e", 0, 0, 0.1131], ["Mn", "4d", 0, 0.5, 0.25], ["Sb", "4c", 0, 0.5, 0], ["Sb", "4e", 0, 0, 0.3163]], "relaxed_in": "r²SCAN+rVV10", "starting_structure": "a calculated one from the Materials Project", "slab": {"atoms": 32, "thickness_A": 24.5, "surface_cell": {"a": 4.45, "b": 8.9, "gamma": 90.0}}}, "ground_state": {"method": "r²SCAN+rVV10", "program": "dft", "energy_above_hull_meV_per_atom": 10, "magnetic_order": "antiferromagnetic"}, "notes_on_the_results": {"notes": ["Another cut of this face gives 1.13 J/m², as the mean of its two sides.", "The remaining notes are on the crystal's structure and ground state.", "The crystal lies 10 meV per atom above another structure of this formula, one from our own calculations in space group Imm2.", "The ground state's bands, in r²SCAN+rVV10, touch or overlap only slightly, and that functional can close a real gap."]}, "run_times": {"this_property": ["The learned potential PET-OMat, first guess at the structure, which DFT may not use (16 atoms): 10 s on 4 vCPUs (Intel Xeon).", "The learned potential PET-OMat, screening and relaxations of candidate slabs, 3 runs (at most 96 atoms): from 45 s (1 face) to 5.2 min (12 faces) on 16 vCPUs (AMD EPYC), summing to 8.1 min.", "r²SCAN+rVV10 relaxation in a fixed cell, 5 runs (spin-polarised, cell with vacuum): from 80 s (16 atoms, 81 k-points, 5 steps) to 7.5 min (48 atoms, 18 k-points, 6 steps) on 16 vCPUs, summing to 26 min.", "r²SCAN+rVV10 relaxation in a fixed cell (64 atoms, 18 k-points, spin-polarised, cell with vacuum, 7 steps): 5.0 min on 32 vCPUs (AMD EPYC).", "r²SCAN+rVV10 single point, 10 runs (spin-polarised): from 27 s (16 atoms, 507 k-points) to 27 min (64 atoms, 26 k-points, cell with vacuum) on 16 vCPUs, summing to 54 min.", "Together these used 26 vCPU-hours.", "These runs were for 6 cuts of its faces together."]}}